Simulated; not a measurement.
{"formula": "MgHgSe2", "space_group": "Cm", "property": "electric field gradients and quadrupole couplings", "method": {"name": "r²SCAN+rVV10", "program": "dft", "known_error": "These runs use's own PAW data, which differ from the ground state's."}, "notes": ["The gradients are for atoms at rest. Vzz is the tensor's principal value of largest size. A coupling is the size of eQVzz/h, for the isotope's tabulated quadrupole moment Q (Stone, IAEA, INDC(NDS)-0833, 2021). A site's number counts its element's sites in the structure's order.", "Spin–orbit coupling is left out, which can move the gradients at and beside Hg. In our tests it moved some heavy elements' by next to nothing, and Bi's in Bi₂Se₃ by over half.", "We haven't compared a gradient at Hg with measurement, so the known error doesn't cover it.", "The remaining notes are on the crystal's structure and ground state.", "Without spin–orbit coupling, a narrow gap in r²SCAN+rVV10 of a compound of Sb, Te, Hg or Tl can be too wide as well as too narrow."], "caution": "The crystal's structure or ground state is in some doubt; see the notes after the results.", "structure": {"cell": {"a": 7.422, "b": 3.966, "c": 7.361, "beta": 113.04}, "sites": [["Mg", "2a", 0, 0, 0], ["Hg", "2a", -0.0147, 0, 0.4928], ["Se", "2a", 0.2511, 0, 0.8348], ["Se", "2a", 0.625, 0, 0.2738]], "relaxed_in": "r²SCAN+rVV10", "starting_structure": "a calculated one from the Alexandria database"}, "values": {"sites": {"Mg": {"Vzz_1e21_V_per_m2": 0.54, "asymmetry": 0.59, "isotope": "25Mg", "quadrupole_coupling_size_MHz": 2.58, "highest_NQR_line_MHz": 0.73}, "Hg": {"Vzz_1e21_V_per_m2": -45.4, "asymmetry": 0.31, "Vzz_axis": "at 15° to its shortest bond (to Se)", "isotope": "201Hg", "quadrupole_coupling_size_MHz": 425, "highest_NQR_line_MHz": 216}, "Se1": {"Vzz_1e21_V_per_m2": 27.1, "asymmetry": 0.14}, "Se2": {"Vzz_1e21_V_per_m2": 21.4, "asymmetry": 0.05}}}, "ground_state": {"method": "r²SCAN+rVV10", "program": "dft", "energy_above_hull_meV_per_atom": 58, "magnetic_order": "none"}, "notes_on_the_results": {"notes": ["The remaining notes are on the crystal's structure and ground state.", "Another structure of this formula, one from Alexandria in space group Pmn2_1, lies 24 meV per atom below the crystal."]}, "run_times": {"this_property": ["r²SCAN+rVV10 single point with electric field gradients (4 atoms, 405 k-points): 15 s on 4 vCPUs (Intel Xeon)."]}}